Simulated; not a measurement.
{"formula": "Sr2NiPdN", "space_group": "P4/mmm", "property": "Bader charges", "method": {"name": "r²SCAN, with Bader's analysis of the density", "program": "our DFT code", "known_error": "In our tests on over 100 crystals, our DFT code's and VASP's mean charges of an element differed by 0.01 e in the median, and by about 0.3 e at most, in perchlorates, where our DFT code's match a calculation with all the electrons."}, "notes": ["A Bader charge is not an oxidation state: in a salt it's usually smaller, and in an alloy it also counts how the atoms share the space.", "Our own script averages the atoms' charges, and gives any maximum of the density on a bond between two like atoms of a non-metal or metalloid to those atoms.", "Electrons between the atoms, as in an electride, count as an atom's unless the density has a maximum there."], "structure": {"cell": {"a": 5.349, "c": 3.537}, "sites": [["Sr", "2e", 0, 0.5, 0.5], ["Ni", "1a", 0, 0, 0], ["Pd", "1c", 0.5, 0.5, 0], ["N", "1b", 0, 0, 0.5]], "relaxed_in": "r²SCAN", "starting_structure": "a calculated one from the Alexandria database"}, "values": {"mean_charges_e": {"Sr": 1.36, "Ni": 0.06, "Pd": -1.32, "N": -1.47}, "mean_basin_volumes_Å3": {"Sr": 18.4, "Ni": 18.2, "Pd": 32.3, "N": 14.0}}, "ground_state": {"method": "r²SCAN", "program": "our DFT code", "energy_above_hull_meV_per_atom": 51, "magnetic_order": "none"}, "run_times": {"this_property": ["Our DFT code, r²SCAN single point with Bader charges (5 atoms, 882 k-points): 16 s on 4 vCPUs (AMD EPYC)."]}}